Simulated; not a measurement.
{"layers_of": "SiF", "formula": "SiF", "series": "Only the coverage changes.", "face": "TiSi(210)", "about": "Part of a network of reactions for the thermal atomic layer deposition of TiSi on itself. The slab was cut from the crystal at rev-vdW-DF2's lattice (a = 6.520, b = 3.632, c = 4.994 Å), and is 8.2 Å thick, with its lowest 56% of atoms held and Si outermost. In rev-vdW-DF2 it had the lowest surface energy of 38 endings of 9 low-index faces that aren't polar, each in its smallest cell, at chemical potentials midway between those of the film's equilibria with its two neighbouring solids. In rev-vdW-DF2's tests of this slab with Cl, CO and an adatom, a finer k-mesh than the energies' moved an energy of adsorption by up to 0.005 eV (0.3%), a wider cell (where the site was the same) by 0.006 eV (0.4%), and more held layers by 0.03 eV (1.6%), where the percentages are of those energies' mean size.", "method": "Plane-wave PAW DFT in our DFT code. rev-vdW-DF2 made the structures and vibrations, from starts that learned potentials proposed, and r²SCAN+rVV10, optB88-vdW and RPBE are single points on those structures. optB88-vdW is close kin to rev-vdW-DF2, so their agreement shows little. RPBE has no dispersion, so it binds large fragments too weakly, to the slab and to each other. A star marks what is adsorbed. Energies are electronic, with no zero-point energy unless they say so. PET-MAD ran with D3 dispersion. The slab is Ti32Si32, with its lowest 36 atoms held, in a cell of 0.97 nm² by 25 Å, with a dipole correction. Its k-mesh is 2×2 shifted for structures and 3×3 shifted for energies, which are extrapolated from a Gaussian smearing of 0.2 eV. Each energy had a search for lower electronic states. rev-vdW-DF2's also tested for a magnet, and the other methods have spin only where it found one. Each layer is the lowest that was found with every copy whole and touching the slab, and with no atom of the slab over about 1.8 Å from its site. It has to repeat with the cell, so an order that doesn't fit is missed. Copies may not come within bonding distance, of about 1.25 single bonds, except by metal, Si or B atoms, or as bare P. Nothing here tests a layer against breaking up, or against a compound of the film.", "known_errors": ["Against 9 binding energies of H, O and small molecules on Ru, Rh and Ir, derived from measurements, the mean absolute error was 0.33 eV (29% of the mean size) in rev-vdW-DF2, 0.49 (43%) in r²SCAN+rVV10, 0.33 (29%) in optB88-vdW and 0.29 (25%) in RPBE. In rev-vdW-DF2, all of them were too strong. RPBE's error is mostly that of NH₃ and two alkanes, which it binds too weakly or not at all. In rev-vdW-DF2, 7 differences between them of over 0.2 eV (0.61 on average) were 25% off, and 100% had the right sign. So rev-vdW-DF2 missed our pass mark (0.2 eV and 25%, with differences under 50% off and 85% right in sign). Trends between faces are barely tested. No measured case had a halogen, a precursor or a large ligand, or was on Mo or a compound.", "Against the 7 densest layers seen in vacuum on Ru and Rh, the mean absolute error was 0.10 of a layer (17% of the mean size) in rev-vdW-DF2, 0.14 (23%) in r²SCAN+rVV10, 0.10 (17%) in optB88-vdW and 0.08 (14%) in RPBE. Ours end where one more molecule binds by under 30 kT, partly at assumed temperatures, and Cl's and Br's were 56% and 31% too dense in rev-vdW-DF2, though slow sticking may limit the measured ones. Against 2 measured falls of binding with coverage on Ru, the mean absolute error was 0.18 eV (41% of the mean size) in rev-vdW-DF2, 0.15 (34%) in r²SCAN+rVV10, 0.18 (40%) in optB88-vdW and 0.07 (16%) in RPBE. So rev-vdW-DF2 met our pass mark (20% in the layers, and 0.2 eV and 50% in the falls). No measured case was of a large ligand, or on Mo or a compound.", "For 42 random fragments and faces, a search twice as long from another seed differed by 0.010 eV a copy on average over 216 counts (4% of their mean change with coverage), and 0.24 at worst, where no atom of the slab had moved by over 0.8 Å. Where one had, it was 0.037 eV a copy on average over 69 counts (11% of their mean change with coverage), and 0.23 at worst.", "In 54 random cases with no spin in the narrower cells, VASP's r²SCAN+rVV10 gave the changes in a copy's mean energy with coverage within 0.011 eV of this program's on average (2.4% of their mean size), and 0.05 eV at worst."], "search": "At each count the learned potential PET-MAD began 80 to 96 relaxations, of ordered and random arrangements and of changes to the lowest. Another learned potential also ranked the lowest, with short anneals. DFT relaxed up to 5 of each count, and a lower one may exist.", "reaction": "HF(g) + SiH4(g) → SiF* + 2.5 H2(g)", "how_to_read": "A further copy's energy is the mean for those added since the row before. Structures have z from the clean slab's highest atom. Only the last listed copy vibrates, with everything else still, and it needn't be a typical one.", "clean_face_in_rev-vdW-DF2": {"sides_Å": [[10.96, 0.0], [-4.55, 8.89]], "repeats_of_its_smallest_cell": 2, "work_function_eV": 4.59, "highest_atoms_Å": "Si 6.18 3.92 -0.66; Si 3.90 8.36 -0.66; Si 1.31 2.72 -0.66; Si -0.97 7.17 -0.66; Ti 3.59 3.91 -0.83; Ti 1.31 8.36 -0.83; Ti -0.22 0.63 -0.83; Ti -2.49 5.07 -0.83; Ti 5.59 6.35 -0.42; Ti 7.86 1.90 -0.42; Ti 0.66 5.27 -0.41; Ti 2.94 0.82 -0.42; Si 2.96 6.28 0.00; Si 5.24 1.83 0.00; Si -0.94 3.18 0.00; Si -3.21 7.63 0.00"}, "layers": [{"copies": 1, "per_nm²": 1.0, "each_further_copy_eV": {"rev-vdW-DF2": -1.12, "r²SCAN+rVV10": -0.97, "optB88-vdW": -1.12, "RPBE": -0.51, "range": "0.61 eV, 66% of their mean size (0.15 eV without RPBE)", "signs": "agree"}, "in_rev-vdW-DF2": {"copies_by_their_bonds": {"F to 1 Ti; Si to 1 Si and 2 Ti": 1}, "bonds_to_the_slab_Å": {"F–Ti": "2.09", "Si–Si": "2.43", "Si–Ti": "2.61 to 2.77"}, "mean_bader_charge_e": -0.42, "work_function_eV": 4.72, "largest_move_of_a_slab_atom_Å": 0.17, "the_last_copy's_wavenumbers_cm-1": "124 145 184 242 271 509", "structure_Å": "F 2.86 1.24 1.76; Si 3.76 2.76 1.52"}}, {"copies": 4, "per_nm²": 4.1, "each_further_copy_eV": {"rev-vdW-DF2": -1.6, "r²SCAN+rVV10": -1.63, "optB88-vdW": -1.53, "RPBE": -1.17, "range": "0.46 eV, 31% of their mean size (0.10 eV without RPBE)", "signs": "agree"}, "mean_of_all_copies_eV": {"rev-vdW-DF2": -1.48, "r²SCAN+rVV10": -1.47, "optB88-vdW": -1.43, "RPBE": -1.01}, "in_rev-vdW-DF2": {"copies_by_their_bonds": {"Si to 1 Si and 2 Ti": 4}, "bonds_to_the_slab_Å": {"Si–Si": "2.47 to 2.76", "Si–Ti": "2.48 to 2.92"}, "to_the_nearest_other_copy_Å": "2.35 to 2.68", "contacts_of_bonding_length_between_copies": {"Si–Si": 3}, "mean_bader_charge_e": -0.27, "work_function_eV": 5.83, "largest_move_of_a_slab_atom_Å": 0.18, "the_last_copy's_wavenumbers_cm-1": "113 140 198 226 343 809", "structure_Å": "F 3.87 2.50 3.06; Si 3.53 2.48 1.48; F 8.89 3.35 2.98; Si 8.05 3.41 1.58; F 4.06 5.34 2.91; Si 4.56 4.95 1.42; F 7.31 6.34 2.88; Si 7.01 5.51 1.52"}}, {"copies": 6, "per_nm²": 6.2, "each_further_copy_eV": {"rev-vdW-DF2": -1.65, "r²SCAN+rVV10": -1.71, "optB88-vdW": -1.54, "RPBE": -1.19, "range": "0.52 eV, 34% of their mean size (0.17 eV without RPBE)", "signs": "agree"}, "mean_of_all_copies_eV": {"rev-vdW-DF2": -1.54, "r²SCAN+rVV10": -1.55, "optB88-vdW": -1.47, "RPBE": -1.07}, "in_rev-vdW-DF2": {"copies_by_their_bonds": {"Si to 2 Si and 2 Ti": 2, "Si to 1 Si and 2 Ti": 2, "Si to 1 Si and 1 Ti": 1, "Si to 1 Si and 3 Ti": 1}, "bonds_to_the_slab_Å": {"Si–Si": "2.50 to 2.89", "Si–Ti": "2.54 to 3.06"}, "to_the_nearest_other_copy_Å": "2.42 to 2.52", "contacts_of_bonding_length_between_copies": {"Si–Si": 8}, "mean_bader_charge_e": -0.23, "work_function_eV": 6.15, "largest_move_of_a_slab_atom_Å": 0.35, "the_last_copy_is_bonded": "Si to 2 Si and 2 Ti", "the_last_copy's_wavenumbers_cm-1": "91 132 185 218 296 828", "structure_Å": "F 6.38 2.53 3.68; Si 6.14 2.46 2.08; F 7.73 5.15 2.74; Si 7.11 4.61 1.35; F 3.03 8.29 2.65; Si 2.31 9.12 1.47; F 4.15 5.25 2.98; Si 4.58 4.80 1.49; F 2.80 2.56 2.89; Si 3.71 2.44 1.56; F -0.50 7.84 2.69; Si -0.13 8.84 1.47"}}, {"copies": 8, "per_nm²": 8.2, "each_further_copy_eV": {"rev-vdW-DF2": -1.39, "r²SCAN+rVV10": -1.36, "optB88-vdW": -1.35, "RPBE": -0.81, "range": "0.58 eV, 47% of their mean size (0.04 eV without RPBE)", "signs": "agree"}, "mean_of_all_copies_eV": {"rev-vdW-DF2": -1.5, "r²SCAN+rVV10": -1.5, "optB88-vdW": -1.44, "RPBE": -1.0}, "in_rev-vdW-DF2": {"copies_by_their_bonds": {"Si to 1 Si and 2 Ti": 5, "Si to 1 Si and 1 Ti": 1, "Si to 1 Si and 3 Ti": 1, "Si to 2 Si and 2 Ti": 1}, "bonds_to_the_slab_Å": {"Si–Si": "2.51 to 2.90", "Si–Ti": "2.51 to 3.01"}, "to_the_nearest_other_copy_Å": "2.39 to 2.50", "contacts_of_bonding_length_between_copies": {"Si–Si": 10}, "mean_bader_charge_e": -0.21, "work_function_eV": 6.37, "largest_move_of_a_slab_atom_Å": 0.35, "the_last_copy_is_bonded": "Si to 1 Si and 2 Ti", "the_last_copy's_wavenumbers_cm-1": "117 152 188 228 295 834", "structure_Å": "F 6.27 2.60 3.76; Si 6.03 2.48 2.16; F 2.85 8.28 2.77; Si 2.26 9.18 1.55; F 7.76 5.10 2.75; Si 7.13 4.56 1.36; F -0.53 7.83 2.69; Si -0.19 8.82 1.47; F 9.83 1.95 2.97; Si 9.56 1.28 1.53; F 6.77 7.95 2.99; Si 5.96 7.98 1.60; F 2.68 2.58 2.86; Si 3.63 2.49 1.55; F 4.14 5.26 2.99; Si 4.59 4.80 1.52"}}, {"copies": 10, "per_nm²": 10.3, "each_further_copy_eV": {"rev-vdW-DF2": -1.33, "r²SCAN+rVV10": -1.36, "optB88-vdW": -1.3, "RPBE": -0.66, "range": "0.70 eV, 60% of their mean size (0.06 eV without RPBE)", "signs": "agree"}, "mean_of_all_copies_eV": {"rev-vdW-DF2": -1.47, "r²SCAN+rVV10": -1.47, "optB88-vdW": -1.41, "RPBE": -0.93}, "in_rev-vdW-DF2": {"copies_by_their_bonds": {"Si to 1 Si and 2 Ti": 8, "Si to 1 Si and 1 Ti": 1, "Si to 1 Si": 1}, "bonds_to_the_slab_Å": {"Si–Si": "2.47 to 2.91", "Si–Ti": "2.46 to 2.83"}, "to_the_nearest_other_copy_Å": "2.37 to 2.53", "contacts_of_bonding_length_between_copies": {"Si–Si": 12}, "mean_bader_charge_e": -0.19, "work_function_eV": 6.62, "largest_move_of_a_slab_atom_Å": 0.3, "the_last_copy_is_bonded": "Si to 1 Si and 2 Ti", "the_last_copy's_wavenumbers_cm-1": "119 173 190 229 311 726", "structure_Å": "F -1.13 4.80 2.95; Si -1.15 5.30 1.43; F -1.98 8.66 3.25; Si -1.40 8.49 1.76; F 3.97 5.31 2.95; Si 4.41 4.84 1.48; F 5.89 2.76 4.02; Si 5.80 2.50 2.43; F 2.39 2.72 2.70; Si 3.51 2.48 1.55; F 6.27 7.94 3.07; Si 5.79 7.94 1.54; F 7.22 5.32 2.95; Si 6.93 4.62 1.51; F 9.68 1.89 2.95; Si 9.43 1.33 1.46; F 1.23 6.75 2.97; Si 0.54 7.13 1.56; F 7.69 -0.34 2.73; Si 6.83 0.52 1.62"}}, {"copies": 12, "per_nm²": 12.3, "each_further_copy_eV": {"rev-vdW-DF2": -0.82, "r²SCAN+rVV10": -0.89, "optB88-vdW": -0.63, "RPBE": -0.04, "range": "0.85 eV, 143% of their mean size (0.26 eV without RPBE)", "signs": "agree"}, "mean_of_all_copies_eV": {"rev-vdW-DF2": -1.36, "r²SCAN+rVV10": -1.38, "optB88-vdW": -1.28, "RPBE": -0.79}, "in_rev-vdW-DF2": {"copies_by_their_bonds": {"Si to 1 Si and 2 Ti": 8, "Si to 2 Si and 1 Ti": 4}, "bonds_to_the_slab_Å": {"Si–Si": "2.52 to 2.88", "Si–Ti": "2.50 to 2.64"}, "to_the_nearest_other_copy_Å": "2.48", "contacts_of_bonding_length_between_copies": {"Si–Si": 16}, "mean_bader_charge_e": -0.2, "work_function_eV": 6.66, "largest_move_of_a_slab_atom_Å": 0.32, "the_last_copy_is_bonded": "Si to 1 Si and 2 Ti", "the_last_copy's_wavenumbers_cm-1": "132 192 202 254 307 810", "structure_Å": "F 9.59 1.79 2.98; Si 9.40 1.27 1.47; F 6.54 0.58 2.91; Si 7.18 0.15 1.49; F 3.86 2.28 2.98; Si 3.33 2.43 1.47; F 7.32 6.24 2.98; Si 7.13 5.72 1.47; F 1.10 0.51 2.91; Si 1.12 1.28 1.49; F 5.05 7.59 3.26; Si 4.71 7.71 1.69; F 1.36 4.09 3.26; Si 1.25 3.75 1.69; F 4.27 5.03 2.91; Si 4.90 4.60 1.48; F 7.32 3.15 3.26; Si 6.98 3.26 1.69; F 1.58 6.73 2.98; Si 1.06 6.88 1.47; F -0.92 8.54 3.26; Si -1.03 8.20 1.69; F -1.18 4.96 2.91; Si -1.16 5.73 1.49"}}, {"copies": 13, "per_nm²": 13.3, "each_further_copy_eV": {"rev-vdW-DF2": -0.01, "r²SCAN+rVV10": -0.15, "optB88-vdW": 0.03, "RPBE": 0.8, "range": "0.95 eV, 384% of their mean size (0.18 eV without RPBE)", "signs": "differ, but only by RPBE's"}, "mean_of_all_copies_eV": {"rev-vdW-DF2": -1.25, "r²SCAN+rVV10": -1.28, "optB88-vdW": -1.18, "RPBE": -0.66}, "in_rev-vdW-DF2": {"copies_by_their_bonds": {"Si to 1 Si and 2 Ti": 9, "Si to 2 Si and 2 Ti": 1, "Si to 1 Si": 1, "Si to 1 Si and 1 Ti": 1, "Si to 2 Si and 1 Ti": 1}, "bonds_to_the_slab_Å": {"Si–Si": "2.41 to 2.91", "Si–Ti": "2.44 to 3.00"}, "to_the_nearest_other_copy_Å": "2.33 to 2.47", "contacts_of_bonding_length_between_copies": {"Si–Si": 19}, "mean_bader_charge_e": -0.19, "work_function_eV": 6.71, "largest_move_of_a_slab_atom_Å": 0.31, "the_last_copy_is_bonded": "Si to 2 Si and 1 Ti", "the_last_copy's_wavenumbers_cm-1": "128 189 196 227 364 845", "structure_Å": "F 7.18 6.16 3.06; Si 6.95 5.72 1.53; F 6.83 0.68 2.92; Si 7.36 0.14 1.48; F 1.56 6.84 3.09; Si 1.28 6.93 1.50; F 1.30 0.18 2.89; Si 1.18 0.91 1.45; F -1.16 5.87 3.17; Si -1.08 6.20 1.60; F 8.78 3.61 2.99; Si 7.92 3.53 1.61; F -0.35 9.10 3.05; Si -0.67 8.56 1.57; F 5.69 2.80 3.90; Si 5.75 3.02 2.33; F 3.20 2.65 2.86; Si 2.66 2.85 1.32; F 0.48 3.78 3.52; Si 0.47 3.46 1.95; F 9.58 1.21 3.16; Si 9.80 1.49 1.58; F 3.66 5.38 2.74; Si 4.46 4.76 1.45; F 5.06 7.52 3.26; Si 4.69 7.63 1.70"}}, {"copies": 14, "per_nm²": 14.4, "each_further_copy_eV": {"rev-vdW-DF2": 0.66, "r²SCAN+rVV10": 0.62, "optB88-vdW": 0.78, "RPBE": 1.48, "range": "0.86 eV, 97% of their mean size (0.16 eV without RPBE)", "signs": "agree"}, "mean_of_all_copies_eV": {"rev-vdW-DF2": -1.12, "r²SCAN+rVV10": -1.15, "optB88-vdW": -1.04, "RPBE": -0.51}, "in_rev-vdW-DF2": {"copies_by_their_bonds": {"Si to 1 Si and 2 Ti": 4, "Si to 2 Si and 2 Ti": 4, "Si to 1 Si and 1 Ti": 2, "Si to 1 Si": 2, "Si to 2 Ti": 2}, "bonds_to_the_slab_Å": {"Si–Si": "2.67 to 2.83", "Si–Ti": "2.45 to 2.75"}, "to_the_nearest_other_copy_Å": "1.95 to 2.43", "contacts_of_bonding_length_between_copies": {"Si–Si": 22, "F–Si": 2}, "mean_bader_charge_e": -0.18, "work_function_eV": 6.54, "largest_move_of_a_slab_atom_Å": 0.41, "the_last_copy_is_bonded": "Si to 1 Si and 2 Ti", "the_last_copy's_wavenumbers_cm-1": "142 211 285 300 388 807", "structure_Å": "F 1.18 6.82 2.96; Si 0.73 7.07 1.40; F 3.46 2.37 2.96; Si 3.01 2.62 1.40; F 0.83 4.21 3.28; Si 1.04 4.01 1.70; F 3.82 5.37 2.80; Si 4.54 4.57 1.37; F 3.48 7.50 4.05; Si 3.61 7.29 2.47; F -1.45 5.84 3.09; Si -1.36 5.96 1.48; F 5.76 3.06 4.05; Si 5.89 2.84 2.48; F 0.83 1.39 3.08; Si 0.92 1.52 1.48; F -1.45 8.65 3.28; Si -1.24 8.45 1.70; F 9.13 3.46 2.85; Si 8.05 3.30 1.66; F 6.09 0.93 2.80; Si 6.82 0.12 1.37; F 6.88 5.52 3.20; Si 6.79 5.30 1.60; F 9.15 1.08 3.20; Si 9.06 0.85 1.60; F 6.85 7.91 2.85; Si 5.77 7.74 1.66"}}], "denser_layers": "With 16 copies DFT's relaxations left no such layer: a copy broke up (1 start). So the last row is where the search ended, and a real layer may saturate before or after it.", "unevenness": "In rev-vdW-DF2 these counts lie above patches of a thinner and a denser layer: 4 (0.22 eV a cell). Either the copies gather into islands, or the cell or the search missed a lower arrangement.", "lower_structures": ["In rev-vdW-DF2, with 14 in the cell, a start in which a copy rose out of contact with the slab ended 0.60 eV a cell lower, so that layer is at best metastable."], "whether_the_methods_agree_on_further_copies": {"margin_eV": 0.05, "on_each_member's_sign": {"agree": 6, "disagree": 1, "too_close_to_tell": 1}, "on_each_pair's_order": {"agree": 26, "disagree": 0, "too_close_to_tell": 2}}, "run_times": ["a search for a fragment's layers with the learned potential PET-MAD (104 atoms): 3,118 s on 16 vCPUs (AMD EPYC).", "anneals by molecular dynamics, and relaxations with a learned potential, and not DFT, 9 runs (66 to 96 atoms): 82 to 149 s each on one shared H100.", "relaxations with a learned potential, and not DFT, 9 runs (66 to 96 atoms): 1 to 3 s each on one shared H100.", "rev-vdW-DF2 relaxation of a slab in our DFT code, 36 runs (64 to 96 atoms): 21 to 316 s each on 16 vCPUs (AMD EPYC, Intel Xeon).", "rev-vdW-DF2 single point on a slab in our DFT code, with a search for lower electronic states, 10 runs (64 to 92 atoms): 60 to 282 s each on 16 vCPUs (AMD EPYC, Intel Xeon).", "r²SCAN+rVV10 single point on a slab in our DFT code, with a search for lower electronic states, 9 runs (64 to 92 atoms): 134 to 390 s each on 16 vCPUs (AMD EPYC, Intel Xeon).", "optB88-vdW single point on a slab in our DFT code, with a search for lower electronic states, 9 runs (64 to 92 atoms): 24 to 117 s each on 16 vCPUs (AMD EPYC, Intel Xeon).", "RPBE single point on a slab in our DFT code, with a search for lower electronic states, 9 runs (64 to 92 atoms): 18 to 84 s each on 16 vCPUs (AMD EPYC, Intel Xeon).", "rev-vdW-DF2 force constants of an adsorbate by finite differences in our DFT code, 8 runs (66 to 92 atoms): 89 to 408 s each on 16 vCPUs (AMD EPYC, Intel Xeon)."]}